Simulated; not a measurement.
{"formula": "Nb3RhC", "space_group": "Cmcm", "property": "relaxed structure and formation energy", "method": {"name": "r²SCAN", "program": "dft", "known_error": "On alloys and other crystals with few anions or none in our tests, it missed measured formation enthalpies by 0.05 eV per atom and volumes by 1.5% on average. Its competing phases and elements may have used any of our builds. Put on one zero, their energies agreed within 0.13 meV per atom in nine of ten, but about one magnetic run in fifty ended in another state."}, "notes": ["A learned potential took the relaxation's first steps, and DFT finished it. No distortion of lower symmetry was looked for, except any that an order of spins or orbitals brings, so the crystal may be unstable against one.", "The hull is built from a list of measured and predicted phases of these elements, in the same method. Most of those were relaxed by a learned potential and then loosely by DFT, which in a few left the potential's cell as it was.", "In our tests the cohesive energies of 22 transition metals missed by 0.4 eV per atom on average, and a compound carries its elements' errors in proportion.", "The states at the Fermi level are averaged over about 0.1 eV.", "A label such as Nb1 counts that element's sites, in the structure's order.", "The formation energy is relative to bcc Nb, fcc Rh and graphite.", "Our list of phases has no other structure of this formula, so none was compared."], "values": {"formation_energy_eV_per_atom": -0.482, "energy_above_hull_meV_per_atom": 53, "cohesive_energy_eV_per_atom": 6.95, "band_gap_eV": 0.0, "states_at_fermi_level_per_eV_per_atom": 0.74, "unenhanced_sommerfeld_coefficient_mJ_per_K2_per_mol_of_atoms": 1.75, "density_g_per_cm3": 8.77, "volume_Å3_per_atom": 14.91, "magnetic_order": "none", "dimensions_of_bonding": 3, "is_polar": false, "nearest_neighbours_Å": {"Nb–C": 2.16, "Nb–Rh": 2.69}, "neighbours": {"Nb1": "2 C at 2.22 Å (153° apart), 3 Rh (2 at 2.69 and 1 at 3.33 Å) and 10 Nb (4 at 3.03, 2 at 3.12 and 4 at 3.17 Å)", "Nb2": "2 C at 2.16 Å (92° apart), 3 Rh (2 at 2.70 and 1 at 2.90 Å) and 10 Nb at 3.00 to 3.44 Å", "Rh": "9 Nb (8 at 2.69 to 2.90 and 1 at 3.33 Å) and 2 Rh at 3.12 Å", "C": "6 Nb (4 at 2.16 and 2 at 2.22 Å) [CNb₆ octahedron]"}, "lowest_mixture_of_other_formulas": [{"formula": "Nb2C", "space_group": "Pnma", "share_of_atoms": 0.6, "formation_energy_eV_per_atom": -0.591, "structure_is_from": "the Materials Project"}, {"formula": "Nb2Rh", "space_group": "P4_2/mnm", "share_of_atoms": 0.24, "formation_energy_eV_per_atom": -0.365, "structure_is_from": "Alexandria"}, {"formula": "NbRh3", "space_group": "P6_3/mmc", "share_of_atoms": 0.16, "formation_energy_eV_per_atom": -0.582, "structure_is_from": "the Materials Project"}], "energy_above_that_mixture_meV_per_atom": 53}, "structure": {"cell": {"a": 3.117, "b": 11.052, "c": 8.655}, "sites": [["Nb", "4c", 0, 0.0465, 0.25], ["Nb", "8f", 0, 0.3705, 0.0512], ["Rh", "4c", 0, 0.7449, 0.25], ["C", "4a", 0, 0, 0]], "relaxed_in": "r²SCAN", "before_relaxation": {"source": "a calculated one from the Alexandria database", "space_group": "Cmcm", "cell": {"a": 3.127, "b": 11.179, "c": 8.702}, "sites": [["Nb", "4c", 0, 0.0442, 0.25], ["Nb", "8f", 0, 0.3709, 0.0498], ["Rh", "4c", 0, 0.7438, 0.25], ["C", "4a", 0, 0, 0]]}}, "notes_on_the_results": {"notes": ["No lower state came from starting with parallel or opposed spins."]}, "run_times": {"relaxation_and_ground_state": ["The learned potential PET-MAD, first guess at the structure, which DFT may not use (10 atoms): 12 s on 4 vCPUs (AMD EPYC).", "r²SCAN single point, 7 runs (10 atoms): from 11 s (240 k-points, light settings) to 33 s (240 k-points, spin-polarised, light settings) on 4 vCPUs (AMD EPYC), summing to 2.4 min.", "r²SCAN single point, 4 runs (20 atoms, 120 k-points, spin-polarised, light settings): 16 to 26 s each on 16 vCPUs (AMD EPYC), summing to 78 s.", "r²SCAN relaxation (10 atoms, 288 k-points, 5 steps): 10 s on 16 vCPUs (AMD EPYC).", "r²SCAN single point with band energies (10 atoms, 324 k-points, bands at 286 k-points): 13 s on 16 vCPUs (AMD EPYC).", "Together these used 37 vCPU-minutes."]}}